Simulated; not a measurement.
{"formula": "Y2ScN3", "space_group": "P-3m1", "property": "point defect", "of": {"defect": "Zr on Sc's site"}, "method": {"name": "r²SCAN supercell at one k-point, searched from several starting structures in PBEsol, relaxed in VASP, given its energies by single points in our DFT code, corrected for its size, and set against HSE06's band edges", "program": "VASP 6.6.1 for the supercells' structures, with our DFT code for their energies, our DFT code for the band edges and the permittivity, and pydefect 0.10.1 for the correction", "known_error": "Twenty donors' levels were 0.15 eV from measured ones on average, but the seven deeper than 0.1 eV were 0.4 off and the worst 1.4; formation energies were 0.5 eV off for Schottky and Frenkel pairs, nearly all in halides, and a like calculation of neutral oxygen vacancies was 0.8 eV off. All those tests but the oxygen vacancies' had VASP's energies for the supercells, and not our DFT code's. The cells weren't relaxed again in our DFT code, which would usually change the energies only slightly."}, "notes": ["Charges from +1 to −1 were calculated, in a supercell of 54 atoms whose images lie 10.1 Å apart. There, at one mean-value k-point, away from Γ, VASP relaxed nine defect structures with PBEsol, and then, with r²SCAN, the best at each charge that the defect held. A relaxation stops, often at its first step in the second functional, once it is predicted to gain under 4 meV more in the first or 8 meV in the second, and that gain is counted. One that runs out of steps may have up to 50 meV left. The size correction (after Kumagai and Oba) uses a static permittivity of 67 to 70 by axis.", "Only the nearest neighbours are listed, so longer bonds may be left out."], "caution": "Some of these results are doubtful; see the notes after them.", "values": {"host_band_gap_eV": 0.99, "stable_charges": [1, 0], "further_charges_may_be_stable": true, "transition_levels": [{"charges": "+1/0", "above_valence_band_eV": 0.99, "below_conduction_band_eV": 0.0, "kind": "shallow donor"}], "formation_energy_with_fermi_level_at_valence_band_top_eV": {"+1": -1.62, "0": -0.62}, "formation_energy_with_fermi_level_in_mid_gap_eV": -1.12, "growth_for_these_energies": {"favours_the_defect": "most", "chemical_potentials_from_elements_at_0_K_eV": {"Zr": -3.31, "Sc": -3.33}, "in_equilibrium_with": ["the phases into which the crystal would decompose, in its place", "solid ScN from the Materials Project", "solid Sc₅ZrN₆ from Alexandria"]}}, "structure": {"cell": {"a": 3.373, "c": 8.256}, "sites": [["Y", "2d", "1/3", "2/3", 0.3266], ["Sc", "1a", 0, 0, 0], ["N", "1b", 0, 0, 0.5], ["N", "2d", "1/3", "2/3", 0.8458]], "relaxed_in": "r²SCAN", "starting_structure": "a calculated one from the Open Quantum Materials Database"}, "ground_state": {"method": "r²SCAN", "program": "our DFT code", "energy_above_hull_meV_per_atom": 51, "magnetic_order": "none"}, "notes_on_the_results": {"notes": ["Its formation energy is below zero at every Fermi level, so either the crystal takes up this defect in bulk, or a competing phase that would limit it isn't listed.", "Aligned by the mean electrostatic potential, HSE06's valence-band top lies 0.45 eV below r²SCAN's, and its conduction-band bottom 0.07 eV above r²SCAN's, whose gap is 0.46 eV with the supercell's settings. Unless it is said below, a deep level stays put while those edges move, so its depth changes by that edge's shift.", "The formation energies and levels are from single points in our DFT code with r²SCAN, at the same k-point, on the structures that VASP relaxed: the perfect cell's and the defect's at a charge of +1. The elements' energies are our DFT code's too, as the chemical potentials are. The structures, the spins, the orbitals that decide which states count and the band masses are VASP's. So are r²SCAN's own gap and band edges above.", "The level (+1/0) is shallow: no deeper state of its electron was found by a search that began in PBEsol, and a hydrogen-like model with a calculated band mass of 0.24 free-electron masses binds it by under 0.01 eV.", "At a charge of +1, it has 6 N at 2.29 Å, where Sc had 6 N at 2.33 Å.", "These energies put the crystal 51 meV per atom above its competing phases of other formulas, so it is taken as level with them, which narrows the chemical potentials' range or fixes them.", "Where Zr has a partly filled d or f shell, its levels are less sure, since r²SCAN misplaces such a shell. At a charge of −1 the extra electrons spread widely from each of the search's usual starting structures that settled in PBEsol, whose conduction band lies too low. So three distorted starting structures were relaxed again at a k-point where that band lies 0.19 eV higher. None gave a settled structure with those electrons localised in the gap. A DX centre isn't ruled out.", "N₂ is taken as no richer than at 1000 K and 1 bar, and all else is at 0 K. No growth is in equilibrium with so unstable a crystal. Its own atoms' chemical potentials are on average 0.05 eV higher than those that are used, and one element's may be many times that, which would shift the formation energies, but not the levels.", "The remaining notes are on the crystal's structure and ground state.", "In r²SCAN, a gap as narrow as this crystal's is often half the real one, or less."]}, "run_times": {"this_property": ["Our DFT code, r²SCAN single point, 3 runs: from 4 s (6 atoms, 144 k-points) to 30 s (54 atoms, 1 k-point, charged cell) on 4 vCPUs (Intel Xeon), summing to 59 s.", "Our DFT code, HSE06 single point with band energies (6 atoms, 243 k-points, bands at 1 k-point): 21 s on 16 vCPUs (AMD EPYC).", "Our DFT code, r²SCAN single point with band energies (6 atoms, 243 k-points, bands at 4 k-points): 7 s on 4 vCPUs (Intel Xeon Platinum 8488C).", "Our DFT code, r²SCAN DFPT Γ-point phonons, permittivity and Born charges with their ground state (6 atoms, 243 k-points, 1,125-point k-mesh for the density and further k-points of its own for the field's response): 87 s on 4 vCPUs (AMD EPYC 9R45).", "pydefect, finite-size charge corrections, 8 runs: 1 to 2 s each on 4 vCPUs (AMD EPYC), summing to 11 s.", "Its runs, timed or not, include those on the perfect crystal, and any on an element, but not those behind its hull of competing phases."]}}